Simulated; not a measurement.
{"formula": "Ni2TiIn", "space_group": "Fm-3m", "property": "surface energy and work function", "of": {"face": "(1 0 0)", "termination": "half a plane of Ni, with TiIn at 1.52 Å beneath it as cut"}, "method": {"name": "r²SCAN on a slab", "program": "dft", "known_error": "In our r²SCAN tests, work functions were 0.2 eV too low on average and up to 0.7 (37 faces of 16 crystals), and five elements' mean surface energies within 21% of measurement; compounds' are untested."}, "notes": ["The slab has no spin, so any moment that Ni would take up at the face is left out.", "The surface stress is rough: in our test on one face of a metal, it went from 0.8 to 1.9 N/m with the mesh and the thickness.", "The cut leaves half of one plane on each side, and a face that ends in a whole plane can have very different values.", "The cut breaks 21.7 Ni–In (2.63 Å), 21.7 Ni–Ni (3.03 Å), 21.7 Ni–Ti (2.63 Å) and 10.9 Ti–In (3.03 Å) bonds per nm², for the two new faces together.", "The slab is bare and stoichiometric. A learned potential (PET-OMat) chose its cut and starting positions, from which r²SCAN relaxed it. A reconstruction may have been missed, and no other thickness was tried."], "caution": "The crystal's structure or ground state is in some doubt; see the notes after the results.", "structure": {"cell": {"a": 6.067}, "sites": [["Ni", "8c", 0.25, 0.25, 0.25], ["Ti", "4a", 0, 0, 0], ["In", "4b", 0.5, 0.5, 0.5]], "relaxed_in": "r²SCAN", "starting_structure": "a calculated one from the Materials Project", "slab": {"atoms": 40, "thickness_A": 15.2, "surface_cell": {"a": 6.07, "b": 6.07, "gamma": 90.0}}}, "values": {"surface_energy_J_per_m2": 2.18, "work_function_eV": 4.33, "tensile_surface_stress_averaged_over_directions_N_per_m": 2.2, "outer_atoms_move_out_from_slab_middle_A": {"Ni": -0.2}}, "ground_state": {"method": "r²SCAN", "program": "dft", "energy_above_hull_meV_per_atom": 22, "magnetic_order": "none"}, "notes_on_the_results": {"notes": ["Another cut of this face gives 2.17 J/m², as the mean of its two sides.", "The remaining notes are on the crystal's structure and ground state.", "Learned potentials relaxed some other structures of this formula and put them higher, and DFT didn't calculate them, so one may still be lower."]}, "run_times": {"this_property": ["The learned potential PET-OMat, first guess at the structure, which DFT may not use (4 atoms): 9 s on 4 vCPUs (Intel Xeon).", "The learned potential PET-OMat, screening and relaxations of candidate slabs, 3 runs (at most 112 atoms): from 23 s (1 face) to 74 s (8 faces) on 16 vCPUs (Intel Xeon), summing to 2.1 min.", "r²SCAN relaxation in a fixed cell, 6 runs (cell with vacuum): from 17 s (16 atoms, 81 k-points, 4 steps) to 80 s (40 atoms, 36 k-points, 5 steps) on 16 vCPUs (AMD EPYC), summing to 4.4 min.", "r²SCAN single point, 6 runs: from 28 s (20 atoms, 169 k-points, cell with vacuum) to 93 s (32 atoms, 104 k-points, cell with vacuum) on 16 vCPUs (AMD EPYC), summing to 5.2 min.", "r²SCAN single point, 5 runs: from 40 s (4 atoms, 3,211 k-points) to 76 s (4 atoms, 3,627 k-points) on 4 vCPUs (AMD EPYC), summing to 4.8 min.", "Together these used 3.5 vCPU-hours.", "These runs were for 6 cuts of its faces together."]}}